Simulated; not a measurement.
{"material": "amorphous Si₄₁N₃₀C₂₉ at 2.625 g/cm³", "family": "covalent amorphous films", "design": {"base": "Si", "second": "C", "second_percent": 29, "third": "N", "third_percent": 30, "fourth": null, "fourth_percent": 0, "packing": 91}, "nominal_atomic_percent": {"C": 29.0, "N": 30.0, "Si": 41.0}, "method": "One cell of this glass, which learned potentials quenched from the melt and DFT then relaxed. One cell's values scatter about the glass's. Springs hindered gas molecules from forming while it was hot, and where there is Si they also hinder any O from bonding to C or H. The density is an input. So fast a quench leaves far more dangling bonds than a real film has, and the composition may really crystallise or unmix. VASP then calculated the cells in r²SCAN+rVV10 at one k-point, without spin. A cell counts as relaxed if no force is over 0.15 eV/Å. A learned potential proposes how the ions follow a strain or a field, and directions in which it slides are pinned. That can leave one cell's modulus a fifth too high. The moduli are Voigt's averages, an upper bound. Neighbours are counted within 0.4 Å of the sum of their covalent radii but not across four-membered rings, and their means are over the atoms other than hydrogen. The mean bond length averages each kind of bond's median, and leaves out bonds to hydrogen. The formation energy is from the elements' crystals and molecules, whose runs had their own cutoff and k-meshes, with no correction. The electrons' responses are plain r²SCAN's. The spectrum is of independent electrons on a finer mesh, with the empty bands raised by HSE06's shift. The index is at 633 nm, from ε∞ in a finite field, with that spectrum's dispersion. A defect's absorption can pull a cell's index below √ε∞.", "check_against_measurements": {"summary": "Against measurements on deposited films, at their measured densities, this method's mean error, and its root-mean-square error in a change, were: Young's modulus 15% high and 31% (9 cases, and 4 with no value); index 31% high and 76% (10 cases, and 7 with no value); dielectric constant κ 4% low and 23% (13 cases, and 1 with no value). Over amorphous materials of all sorts, they were 1% high and 2% for 50 bond lengths, and 1% high and 13% for 53 coordination numbers. The index did no better than predicting no change. No formation energy or thermal conductivity was compared.", "properties": {"Young's modulus": {"bar": "missed, with an error in a change of 31%, against a bar of 22% and 143% for predicting no change", "least_change_taken_as_resolved": "37%"}, "dielectric constant κ": {"bar": "missed, with an error in a change of 23%, against a bar of 15% and 40% for predicting no change", "least_change_taken_as_resolved": "27%"}, "mean bond length": {"bar": "missed, with an error in a change of 2.7% among films, against a bar of 2% and 22% for predicting no change", "least_change_taken_as_resolved": "4%"}, "mean coordination number": {"bar": "missed, with an error in a change of 13% (15% among films), against a bar of 10% and 69% for predicting no change", "least_change_taken_as_resolved": "17%"}}, "failed": {"refractive index": "an error in a change of 76%, against a bar of 3.5% and 18% for predicting no change"}}, "atoms_in_the_cell": {"C": 29, "N": 30, "Si": 41}, "density_g_per_cm3": 2.625, "youngs_modulus_gpa": 224.432, "mean_coordination": 3.5, "mean_bond_length_angstrom": 1.789, "formation_energy_ev_per_atom": -0.28, "pressure_gpa": -6.684, "bulk_modulus_gpa": 135.482, "shear_modulus_gpa": 91.687, "hse06_gap_between_levels_at_gamma_ev": 0.302, "failures": ["It gave no response to a field. Its gap in r²SCAN is under 0.25 eV, which is too narrow for a finite field."], "structure_from_the_learned_potential": {"cubic_cell_side_angstrom": 10.669, "positions_angstrom": {"C": [[10.486, 2.289, 1.395], [6.568, 6.628, 8.61], [3.711, 0.001, 1.267], [2.833, 5.321, 3.9], [4.313, 2.787, 5.673], [3.395, 8.411, 3.766], [10.603, 9.527, 6.513], [5.828, 7.227, 7.421], [4.803, 10.044, 1.647], [3.753, 4.667, 0.529], [2.917, 0.917, 0.727], [1.097, 7.051, 0.161], [5.678, 1.959, 0.131], [10.562, 0.008, 5.472], [9.598, 8.826, 2.294], [6.052, 6.397, 6.332], [0.499, 6.346, 1.142], [6.734, 4.824, 10.535], [5.514, 6.394, 5.049], [10.159, 3.816, 1.357], [5.634, 2.998, 5.326], [1.594, 1.481, 3.499], [10.246, 10.037, 2.476], [0.704, 4.892, 1.594], [2.354, 9.16, 3.782], [1.753, 2.221, 4.638], [1.283, 4.231, 9.599], [5.953, 5.908, 9.769], [7.818, 10.622, 0.889]], "N": [[5.154, 8.522, 7.313], [3.327, 2.267, 8.534], [6.732, 8.257, 2.75], [9.227, 0.397, 8.889], [9.337, 5.715, 9.866], [0.948, 9.448, 9.038], [8.574, 6.069, 2.273], [6.413, 5.732, 4.1], [3.072, 6.88, 6.405], [8.657, 7.277, 4.934], [6.785, 3.742, 7.777], [2.526, 0.355, 6.748], [4.414, 6.896, 1.583], [2.139, 4.256, 6.71], [5.605, 0.861, 7.174], [8.369, 1.826, 6.681], [9.956, 4.657, 4.169], [5.133, 4.002, 2.54], [9.045, 8.102, 8.185], [9.129, 3.141, 9.16], [7.725, 9.785, 6.189], [0.523, 2.136, 7.524], [7.708, 3.354, 3.289], [6.837, 1.89, 9.871], [0.6, 6.271, 5.388], [7.82, 7.759, 0.197], [0.783, 6.477, 8.038], [6.89, 9.692, 8.958], [8.972, 5.542, 7.011], [3.332, 6.927, 9.185]], "Si": [[1.121, 1.272, 6.122], [10.127, 4.147, 10.132], [1.806, 3.237, 8.115], [8.94, 8.521, 6.198], [9.544, 1.918, 8.035], [1.834, 9.535, 7.471], [2.071, 3.986, 0.632], [3.879, 1.831, 10.116], [7.425, 3.429, 9.355], [1.644, 5.943, 6.632], [1.75, 6.153, 9.422], [7.916, 8.885, 1.517], [7.732, 1.562, 3.387], [6.283, 9.921, 7.327], [10.082, 9.669, 8.315], [0.842, 5.595, 3.715], [3.543, 7.927, 7.687], [2.785, 3.719, 5.113], [7.232, 5.356, 7.312], [9.754, 6.414, 8.319], [10.235, 7.131, 2.523], [0.894, 10.387, 3.755], [6.688, 2.323, 6.728], [9.035, 4.332, 2.781], [8.6, 0.568, 5.483], [4.334, 6.294, 10.491], [7.504, 6.939, 3.595], [1.269, 8.968, 0.061], [9.326, 0.896, 1.821], [1.638, 1.965, 1.657], [7.714, 0.335, 9.779], [8.129, 6.064, 0.437], [9.632, 5.827, 5.416], [3.717, 6.778, 4.831], [6.221, 0.676, 1.61], [3.94, 5.283, 2.31], [5.414, 3.78, 0.845], [6.232, 4.021, 3.857], [7.537, 8.112, 9.22], [4.951, 8.354, 2.404], [3.94, 1.435, 7.035]]}}, "structure_relaxed_by_dft": {"cubic_cell_side_angstrom": 10.669, "positions_angstrom": {"C": [[10.481, 2.26, 1.437], [6.561, 6.607, 8.61], [3.737, 0.052, 1.245], [2.835, 5.315, 3.898], [4.307, 2.781, 5.653], [3.472, 8.432, 3.758], [10.598, 9.54, 6.516], [5.857, 7.258, 7.408], [4.819, 10.073, 1.639], [3.736, 4.681, 0.524], [2.93, 0.981, 0.726], [1.06, 7.044, 0.18], [5.683, 1.95, 0.12], [10.54, 0.018, 5.459], [9.598, 8.822, 2.274], [6.071, 6.444, 6.32], [0.464, 6.346, 1.174], [6.739, 4.829, 10.532], [5.512, 6.377, 5.049], [10.132, 3.807, 1.326], [5.625, 2.984, 5.313], [1.618, 1.473, 3.491], [10.253, 10.009, 2.478], [0.711, 4.902, 1.66], [2.407, 9.18, 3.787], [1.734, 2.246, 4.622], [1.279, 4.22, 9.62], [5.924, 5.91, 9.759], [7.81, 10.629, 0.906]], "N": [[5.13, 8.534, 7.34], [3.334, 2.266, 8.522], [6.726, 8.264, 2.747], [9.234, 0.397, 8.903], [9.339, 5.738, 9.862], [0.957, 9.421, 9.037], [8.548, 6.073, 2.27], [6.416, 5.729, 4.099], [3.068, 6.86, 6.422], [8.676, 7.29, 4.923], [6.762, 3.751, 7.771], [2.507, 0.361, 6.74], [4.419, 6.895, 1.607], [2.155, 4.243, 6.729], [5.601, 0.862, 7.182], [8.369, 1.824, 6.698], [9.94, 4.658, 4.152], [5.128, 3.999, 2.527], [9.06, 8.101, 8.185], [9.118, 3.156, 9.154], [7.732, 9.783, 6.192], [0.515, 2.134, 7.53], [7.694, 3.345, 3.274], [6.855, 1.89, 9.865], [0.611, 6.233, 5.385], [7.834, 7.764, 0.187], [0.781, 6.446, 8.053], [6.891, 9.688, 8.955], [8.968, 5.557, 7.007], [3.31, 6.959, 9.201]], "Si": [[1.106, 1.29, 6.103], [10.113, 4.165, 10.126], [1.798, 3.231, 8.133], [8.951, 8.529, 6.206], [9.544, 1.921, 8.05], [1.814, 9.531, 7.449], [2.044, 3.998, 0.672], [3.901, 1.779, 10.079], [7.412, 3.437, 9.353], [1.641, 5.921, 6.645], [1.743, 6.121, 9.452], [7.889, 8.889, 1.507], [7.722, 1.565, 3.4], [6.279, 9.915, 7.325], [10.081, 9.665, 8.336], [0.852, 5.564, 3.693], [3.525, 7.931, 7.686], [2.776, 3.727, 5.107], [7.228, 5.365, 7.304], [9.751, 6.416, 8.32], [10.203, 7.11, 2.533], [0.943, 10.356, 3.751], [6.681, 2.325, 6.74], [9.027, 4.318, 2.757], [8.594, 0.57, 5.491], [4.337, 6.326, 10.521], [7.5, 6.944, 3.593], [1.53, 8.854, 10.638], [9.32, 0.899, 1.854], [1.619, 1.97, 1.667], [7.717, 0.325, 9.792], [8.123, 6.064, 0.432], [9.636, 5.821, 5.407], [3.721, 6.767, 4.837], [6.215, 0.697, 1.622], [3.937, 5.293, 2.314], [5.393, 3.793, 0.826], [6.217, 4.025, 3.841], [7.534, 8.104, 9.205], [4.93, 8.377, 2.403], [3.928, 1.422, 7.031]]}}, "run_times": ["melt and quenches on learned NEPs in LAMMPS, and an anneal on PET-MAD-S 1.6, 6 runs (100 atoms): 2,504 to 2,567 s each on 4 vCPUs (Intel Xeon).", "r²SCAN+rVV10 relaxation in VASP, 6 runs (100 atoms): 392 to 2,098 s each on 16 vCPUs (AMD EPYC, Intel Xeon).", "r²SCAN response to a field in VASP, with no result, 3 runs: 55 to 81 s each on 16 vCPUs (AMD EPYC, Intel Xeon).", "r²SCAN+rVV10 elastic constants in VASP, 6 runs (100 atoms): 681 to 1,003 s each on 16 vCPUs (AMD EPYC, Intel Xeon).", "HSE06 levels in VASP, 4 runs (100 atoms): 83 to 615 s each on 16 vCPUs (Intel Xeon).", "r²SCAN optical spectrum in VASP, 4 runs (100 atoms): 506 to 806 s each on 16 vCPUs (AMD EPYC, Intel Xeon).", "r²SCAN response to a field in VASP (100 atoms): 2,026 s on 16 vCPUs (AMD EPYC).", "r²SCAN+rVV10 force constants in VASP (100 atoms): 851 s on 16 vCPUs (AMD EPYC)."]}